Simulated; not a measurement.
{"formula": "Nd2NiMnO6", "space_group": "P2_1/c", "property": "electronic permittivity and Born charges", "method": {"name": "HSE06 perturbation theory, with the ions held, on the structure from r²SCAN+U (U = 2.4 eV on Ni and 1.7 eV on Mn), in its magnetic order", "program": "our DFT code", "known_error": "In our tests of HSE06 on 15 magnetic insulators, beside four in which it gave no value or didn't finish, the electronic permittivity was typically 6% from the measured one, and no crystal's mean error was much over 10%, except in two compounds of Eu, whose values were 20 and 51% too high, but no tested crystal had 4f in the core."}, "notes": ["The indices and the reflectance, at normal incidence, hold well below the gap and above the vibrations, and the polarisability is by Clausius and Mossotti's relation. A single permittivity is a mean over directions, and the single index and the reflectance follow from the mean electronic permittivity. The principal indices are listed lowest first, and the birefringence is their spread.", "Tensors have x along a and y in the plane of a and b, and a Born tensor is that of the atom at its site's listed position, with a row for each direction of the field. An element's sites are numbered in the structure's order.", "The structure's stability wasn't tested in HSE06.", "The remaining notes are on the crystal's structure and ground state.", "Nd is calculated as trivalent, with its 4f electrons held in the core, so their moment and levels are left out. Its PAW file is pslibrary's, regenerated with an added f projector that was set by agreement with VASP.", "In our tests on oxides, the gap in r²SCAN with a U missed measured ones by 0.5 eV on average, and was about as often too wide as too narrow.", "r²SCAN+U can choose the wrong magnetic order, or give one to a crystal that really has none."], "caution": "Some of these results are doubtful; see the notes after them.", "values": {"electronic_permittivity": 5.59, "refractive_index": 2.36, "principal_refractive_indices": [2.345, 2.369, 2.377], "birefringence": 0.032, "reflectance_below_the_gap": 0.164, "electronic_polarisability_Å3_per_formula_unit": 16.5, "electronic_permittivity_tensor": [[5.63, 0, 0.05], [0, 5.61, 0], [0.05, 0, 5.51]], "born_charges_e": [{"site": "Nd", "mean": 4.1, "tensor": [[4.25, 0.26, 0.2], [0.19, 4.09, 0.06], [-0.13, 0.23, 3.96]]}, {"site": "Ni", "mean": 2.43, "tensor": [[2.41, 0.13, -0.17], [-0.06, 2.46, 0.03], [0.12, 0.03, 2.43]]}, {"site": "Mn", "mean": 4.15, "tensor": [[4.14, 0.22, 0.28], [0.02, 4.11, -0.13], [-0.08, -0.06, 4.21]]}, {"site": "O1", "mean": -2.46, "tensor": [[-2.91, 0.56, -0.17], [0.68, -2.47, 0.2], [-0.15, 0.04, -1.99]]}, {"site": "O2", "mean": -2.47, "tensor": [[-2.4, -0.72, -0.39], [-0.61, -3.04, -0.43], [-0.25, -0.28, -1.97]]}, {"site": "O3", "mean": -2.46, "tensor": [[-2.21, 0.2, 0.31], [0.22, -1.87, 0.13], [0.52, 0.19, -3.31]]}]}, "structure": {"cell": {"a": 5.414, "b": 5.501, "c": 9.401, "beta": 125.2}, "sites": [["Nd", "4e", 0.2392, 0.0467, 0.7495], ["Ni", "2a", 0, 0, 0], ["Mn", "2d", 0.5, 0, 0.5], ["O", "4e", 0.1792, 0.2037, 0.4586], ["O", "4e", 0.2549, 0.7202, 0.457], ["O", "4e", 0.3373, 0.0168, 0.2586]], "relaxed_in": "r²SCAN+U (U = 2.4 eV on Ni and 1.7 eV on Mn)", "starting_structure": "a calculated one from the Materials Project"}, "ground_state": {"method": "r²SCAN+U", "program": "our DFT code", "energy_above_hull_meV_per_atom": 0, "magnetic_order_without_4f_moments": "ferromagnetic"}, "notes_on_the_results": {"notes": ["The field's k-mesh was a little too coarse. So HSE06's response is corrected by half of the change that PBEsol+U shows from that mesh to a converged one, since HSE06's electronic permittivity changed by about that share in our tests. Uncorrected, the mean electronic permittivity is 5.53."]}, "run_times": {"this_property": ["Our DFT code, HSE06 single point (20 atoms, 24 k-points, spin-polarised): 3.5 min on 16 vCPUs (AMD EPYC).", "Our DFT code, HSE06 DFPT permittivity and Born charges with their ground state (20 atoms, 24 k-points, spin-polarised): 24 min on 32 vCPUs (AMD EPYC).", "Our DFT code, PBEsol+U single point (20 atoms, 36 k-points, spin-polarised): 29 s on 4 vCPUs (AMD EPYC).", "Our DFT code, PBEsol+U single point (20 atoms, 200 k-points, spin-polarised): 36 s on 16 vCPUs (AMD EPYC).", "Our DFT code, PBEsol+U single point with band energies, 3 runs (20 atoms, 200 k-points, spin-polarised): from 30 s (bands at 20 k-points) to 42 s (bands at 97 k-points) on 16 vCPUs (AMD EPYC), summing to 1.9 min.", "Our DFT code, PBEsol+U DFPT permittivity and Born charges with their ground state, 2 runs (20 atoms, spin-polarised): 2.0 min (24 k-points) and 6.2 min (72 k-points, 384-point k-mesh for the field's response in a reduced basis) on 16 vCPUs (AMD EPYC).", "Together these used 16 vCPU-hours."]}}